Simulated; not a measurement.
{"formula": "TiNiSn", "space_group": "F-43m", "property": "relaxed structure and ground state", "method": {"name": "r²SCAN+rVV10", "program": "dft", "spin_orbit_shift_from": {"band gap": "r²SCAN+rVV10+SOC", "formation energy": "r²SCAN+rVV10+SOC"}, "in_general": "The crystal is relaxed with density functional theory in a plane-wave PAW code, using r²SCAN+rVV10, with spin. That is r²SCAN, a meta-GGA functional, with the nonlocal rVV10 term for dispersion forces. DFT starts from a learned potential's guess (PET-MAD or PET-OMat) where that lies near the starting structure, and from the starting structure too where the guess goes far. A few collinear magnetic orders are tried wherever a moment survives, and the relaxation keeps the starting symmetry unless such an order lowers it. All this is at 0 K, for perfectly ordered crystals, without zero-point energy, spin–orbit coupling or a Hubbard U."}, "structure": {"cell": {"a": 5.887}, "sites": [["Ti", "4a", 0, 0, 0], ["Ni", "4c", 0.25, 0.25, 0.25], ["Sn", "4b", 0.5, 0.5, 0.5]], "relaxed_in": "r²SCAN+rVV10", "starting_structure": "a calculated one from the Materials Project", "before_relaxation": {"space_group": "F-43m", "cell": {"a": 5.907}, "sites": [["Ti", "4a", 0, 0, 0], ["Ni", "4c", 0.25, 0.25, 0.25], ["Sn", "4b", 0.5, 0.5, 0.5]]}}, "values": {"volume_Å3_per_atom": 17.0, "density_g_per_cm3": 7.33, "formation_energy_eV_per_atom": -0.598, "cohesive_energy_eV_per_atom": 5.03, "band_gap_eV": 0.55, "least_direct_gap_eV": 1.39, "formation_energy_with_spin_orbit_eV_per_atom": -0.598, "band_gap_with_spin_orbit_eV": 0.54, "magnetic_order": "none"}, "notes_on_the_results": {"notes": ["Relaxed TiNiSn: space group F-43m, 3 atoms in the primitive cell, 17.00 Å³ per atom, 7.33 g/cm³", "Neighbours: Ti has 4 Ni at 2.55 Å and 6 Sn at 2.94 Å. Ni has 4 Sn at 2.55 Å and 4 Ti at 2.55 Å. Sn has 4 Ni at 2.55 Å and 6 Ti at 2.94 Å.", "Formation energy: −0.598 eV per atom, from ω-Ti (space group P6/mmm, lower in r²SCAN+rVV10 than its usual form), ferromagnetic fcc Ni (space group Fm-3m) and grey Sn (space group Fd-3m).", "Magnetism: no moments survive from a start with parallel spins.", "Band gap (r²SCAN+rVV10): 0.55 eV, indirect, from Γ to X. The least direct gap is 1.39 eV, at a point near k = (0.26, 0.17, 0). Here k is in the reciprocal axes of the conventional cell.", "Band gap in r²SCAN+rVV10, with spin–orbit coupling: 0.54 eV, against 0.55 eV without it. With it the least direct gap is 1.37 eV.", "In r²SCAN+rVV10 the coupling hardly changes the formation energy."]}, "run_times": {"this_calculation": ["r²SCAN+rVV10 single point, 4 runs (3 atoms): from 3 s (6×6×6 k-mesh) to 7 s (6×6×6 k-mesh, spin-polarised) on 4 vCPUs (AMD EPYC), summing to 18 s.", "r²SCAN+rVV10 relaxation (3 atoms, 7×7×7 k-mesh, 4 steps): 8 s on 4 vCPUs (AMD EPYC).", "r²SCAN+rVV10 single point with band energies, 3 runs (3 atoms, 432 k-points): from 4 s (bands at 28 k-points) to 7 s (bands at 21 k-points) on 4 vCPUs (AMD EPYC), summing to 16 s.", "r²SCAN+rVV10+SOC single point with band energies (3 atoms, 6×6×6 k-mesh, bands at 10 k-points): 11 s on 4 vCPUs (AMD EPYC).", "Together these used 3.5 vCPU-minutes."]}}